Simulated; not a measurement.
{"guest": "N", "face": "Cu(100)", "about": "N on the face and between the atoms under it. That bears on whether it gathers at the face of a growing film of Cu, or is buried in it.", "coverage": "1 N atom in the cell, or 1.7 on each nm²", "method": "Plane-wave PAW DFT in VASP 6.6.1, with its usual datasets at 450 eV. rev-vdW-DF2 made the structures, from the proposals of the learned potential PET-MAD. RPBE, BEEF-vdW and r²SCAN+rVV10 are single points on those, with all lengths scaled to each one's own lattice. The face is an ideal one, in a small cell with no other defect, and energies are electronic unless they say otherwise. The slab is Cu63, 10.8 Å thick with its lowest 18 atoms held, in a cell of 0.59 nm² by 24.3 Å. Its k-mesh is 3×3 for structures and 7×7 for energies, which are extrapolated from a Gaussian smearing of 0.2 eV, and have a dipole correction. The slab's runs have no spin, and each state was tested for a magnet from one start in rev-vdW-DF2. Against rev-vdW-DF2's, lengths are +2.0% in RPBE, +1.6% in BEEF-vdW, -1.0% in r²SCAN+rVV10. A depth is measured from the surface that a ball of radius 4 Å traces as it rolls over the film's nuclei. An atom is on the face where that is negative, shallow down to 2.15 Å, and deep from there to 4.3 Å.", "search": "PET-MAD relaxed 41 starts of the atom, on the face and under it, and found 4 minima that leave the other atoms on their sites. DFT relaxed the lowest few of each zone. A zone's state is the lowest that ended there. Any structure in which whole planes of the film had slid was set aside, even if lower, since these values are for the unfaulted film. PET-MAD then tried 2 bands between near minima, and 48 pushes of the atom. A top is the highest saddle that DFT converged on the lowest route that was found between two states, and was followed down on both sides. A route may begin at any site on the face whose depth is less than −0.8 Å, since moves along the face are taken to be easier. A lower state or route may exist, and a hop this near the face needn't have the bulk's barrier.", "known_errors": ["Our check against measurements, mostly quoted ones, had only lone atoms in pure metals, with no halogen and only two on a lattice site. It added the interstitials' zero-point energies. For the deepest H's energy against the enthalpy of solution in the bulk, in 14 cases (H), rev-vdW-DF2 was off by a mean 0.11 eV (24% of their mean size), and by 21% in the changes between them, which met our mark. The first figure is 42% in RPBE, 52% in BEEF-vdW and 23% in r²SCAN+rVV10. For the face's state against the deepest, beside the enthalpy of segregation, in 15 cases (C, S, Si and H), rev-vdW-DF2 was off by a mean 0.29 eV (23% of their mean size), and by 56% in the changes between them, which missed our mark. The first figure is 25% in RPBE, 25% in BEEF-vdW and 30% in r²SCAN+rVV10. Those on a lattice site were off by 0.70 eV (50%) and 0.75 eV (79%), against measurements that we had marked beforehand as weak.", "For the barriers against measured ones, most of which are of diffusion in the bulk and were set beside the inner hop's, in 15 cases (C, H, N and O), rev-vdW-DF2 was off by a mean 0.24 eV (18% of their mean size), and by 34% in the changes between them, which missed our mark. The first figure is 17% in RPBE, 19% in BEEF-vdW and 19% in r²SCAN+rVV10.", "In random samples, the differences between a case's states and tops moved by a mean 0.01 eV (1% of their mean size) and at most 0.10 eV, in 174 cases, with two more k-points each way in rev-vdW-DF2. Lone atoms' formation energies then moved by a mean 0.01 eV (1% of their mean size) and at most 0.14 eV, in 171 cases. The Bader charges' grid wasn't tested.", "Our DFT code, a second code with its own datasets, differed on the energies between states and tops by a mean 0.02 eV (1% of their mean size) and at most 0.14 eV, in 122 cases, and in r²SCAN+rVV10 by a mean 0.02 eV (1% of their mean size) and at most 0.15 eV, in 122 cases. It didn't repeat the formation energies.", "On lattice sites, a larger slab moved those differences in rev-vdW-DF2 by a mean 0.11 eV (13% of their mean size) and at most 0.53 eV, in 18 cases, and the formation energies by a mean 0.09 eV (5% of their mean size) and at most 0.59 eV, in 20 cases.", "Between the atoms, a larger slab moved those differences in rev-vdW-DF2 by a mean 0.08 eV (4% of their mean size) and at most 0.37 eV, in 9 cases, and the formation energies by a mean 0.05 eV (4% of their mean size) and at most 0.20 eV, in 9 cases.", "With three times the starts, on the same potential, 1 of 119 states and 1 of 15 tops were new or over 0.05 eV lower."], "states": {"on the face": {"formation_energy_eV": {"from": "NH3 less 3/2 H2, in the gas", "rev-vdW-DF2": 1.33, "RPBE": 1.78, "BEEF-vdW": 1.65, "r²SCAN+rVV10": 1.29, "range": "0.49 eV, 32% of their mean size", "signs": "agree"}, "in_rev-vdW-DF2": {"depth_Å": -0.87, "height_over_the_clean_face's_outermost_atoms_Å": 0.52, "nearest_neighbours_Å": {"Cu": [1.91, 1.91, 1.91, 1.91, 2.25]}, "bader_charge_e": -1.04, "largest_move_of_a_film_atom_Å": 0.13, "strain_energy_of_the_film_without_its_guests_on_the_structures_mesh_eV": 0.12, "wavenumbers_cm-1": "245 521 523", "it_and_its_neighbours_Å": "N 0.00 0.00 0.52; Cu -1.32 1.32 0.11; Cu 1.32 1.32 0.11; Cu -1.32 -1.32 0.11; Cu 1.32 -1.32 0.11; Cu 0.00 0.00 -1.73"}}, "shallow": {"formation_energy_eV": {"from": "NH3 less 3/2 H2, in the gas", "rev-vdW-DF2": 3.05, "RPBE": 3.5, "BEEF-vdW": 3.25, "r²SCAN+rVV10": 3.25, "range": "0.45 eV, 14% of their mean size", "signs": "agree"}, "energy_over_that_on_the_face_eV": {"rev-vdW-DF2": 1.72, "RPBE": 1.72, "BEEF-vdW": 1.6, "r²SCAN+rVV10": 1.96, "range": "0.36 eV, 21% of their mean size", "signs": "agree"}, "in_rev-vdW-DF2": {"depth_Å": 1.78, "height_over_the_clean_face's_outermost_atoms_Å": -1.64, "nearest_neighbours_Å": {"Cu": [1.92, 1.93, 1.93, 1.93, 1.94, 1.96]}, "bader_charge_e": -1.09, "largest_move_of_a_film_atom_Å": 0.31, "strain_energy_of_the_film_without_its_guests_on_the_structures_mesh_eV": 0.54, "wavenumbers_cm-1": "430 509 512", "it_and_its_neighbours_Å": "N 0.00 0.00 -1.64; Cu 1.36 -1.36 -1.67; Cu -1.36 -1.36 -1.67; Cu 1.36 1.36 -1.67; Cu -1.36 1.36 -1.67; Cu -0.01 0.01 0.30; Cu 0.00 0.00 -3.60"}}, "deep": {"formation_energy_eV": {"from": "NH3 less 3/2 H2, in the gas", "rev-vdW-DF2": 2.66, "RPBE": 3.08, "BEEF-vdW": 2.84, "r²SCAN+rVV10": 2.83, "range": "0.42 eV, 15% of their mean size", "signs": "agree"}, "energy_over_that_on_the_face_eV": {"rev-vdW-DF2": 1.33, "RPBE": 1.3, "BEEF-vdW": 1.19, "r²SCAN+rVV10": 1.54, "range": "0.35 eV, 26% of their mean size", "signs": "agree"}, "in_rev-vdW-DF2": {"depth_Å": 3.17, "height_over_the_clean_face's_outermost_atoms_Å": -3.48, "nearest_neighbours_Å": {"Cu": [1.92, 1.92, 1.93, 1.93, 1.95, 1.96]}, "bader_charge_e": -1.12, "largest_move_of_a_film_atom_Å": 0.23, "strain_energy_of_the_film_without_its_guests_on_the_structures_mesh_eV": 0.46, "wavenumbers_cm-1": "465 514 519", "it_and_its_neighbours_Å": "N 0.00 0.00 -3.48; Cu 1.36 1.36 -3.48; Cu 1.36 -1.36 -3.48; Cu -1.36 1.36 -3.48; Cu -1.36 -1.36 -3.47; Cu 0.00 0.00 -5.43; Cu 0.00 0.00 -1.52"}}}, "barriers": {"rates": "By transition-state theory for one atom, at kT/h over the highest in free energy of the top and the two states, with no tunnelling or count of equivalent paths. Only that atom vibrates, harmonically and as in rev-vdW-DF2, with modes under 50 cm⁻¹ raised to that. At a top it has the two modes across its own motion.", "°C": [200, 300, 400], "from the face to the shallow state": {"route": "PET-MAD's route has 1 saddle.", "inward": {"barrier_eV": {"rev-vdW-DF2": 1.82, "RPBE": 1.81, "BEEF-vdW": 1.68, "r²SCAN+rVV10": 2.05, "range": "0.37 eV, 20% of their mean size"}, "rev-vdW-DF2_zero_point_change_to_the_top_eV": -0.02, "rev-vdW-DF2_prefactor_at_300_°C_per_s": "6.0e+12", "log10_rate_constant_per_s": {"rev-vdW-DF2": [-6.4, -3.0, -0.6], "RPBE": [-6.4, -3.0, -0.6], "BEEF-vdW": [-4.9, -1.8, 0.4], "r²SCAN+rVV10": [-8.9, -5.1, -2.4], "range": [4.0, 3.3, 2.8]}}, "outward": {"barrier_eV": {"rev-vdW-DF2": 0.1, "RPBE": 0.1, "BEEF-vdW": 0.08, "r²SCAN+rVV10": 0.09, "range": "0.02 eV, of values near zero"}, "rev-vdW-DF2_zero_point_change_to_the_top_eV": -0.03, "rev-vdW-DF2_prefactor_at_300_°C_per_s": "8.4e+12", "log10_rate_constant_per_s": {"rev-vdW-DF2": [12.2, 12.3, 12.5], "RPBE": [12.2, 12.3, 12.5], "BEEF-vdW": [12.4, 12.5, 12.6], "r²SCAN+rVV10": [12.2, 12.4, 12.5], "range": [0.2, 0.2, 0.1]}}, "top_in_rev-vdW-DF2": {"depth_Å": 1.3, "height_over_the_clean_face's_outermost_atoms_Å": -1.27, "nearest_neighbours_Å": {"Cu": [1.9, 1.92, 1.95, 1.95, 2.01, 2.27]}, "bader_charge_e": -1.06, "largest_move_of_a_film_atom_Å": 0.78, "strain_energy_of_the_film_without_its_guests_on_the_structures_mesh_eV": 0.77, "wavenumbers_cm-1": "458 499", "it_and_its_neighbours_Å": "N 0.00 0.00 -1.27; Cu -0.47 0.44 0.52; Cu 1.30 -1.31 -1.79; Cu 1.25 1.43 -1.71; Cu -1.43 -1.25 -1.70; Cu -1.38 1.38 -1.72; Cu -0.06 0.05 -3.53"}, "minima_on_its_two_sides_in_rev-vdW-DF2": {"outer": {"is": "on the face", "depth_Å": -0.87, "eV_against_the_top_on_the_structures_mesh": -1.91}, "inner": {"is": "shallow", "depth_Å": 1.78, "eV_against_the_top_on_the_structures_mesh": -0.09}}}, "from the shallow state to the deep state": {"route": "PET-MAD's route has 1 saddle.", "inward": {"barrier_eV": {"rev-vdW-DF2": 0.53, "RPBE": 0.48, "BEEF-vdW": 0.46, "r²SCAN+rVV10": 0.58, "range": "0.12 eV, 23% of their mean size"}, "rev-vdW-DF2_zero_point_change_to_the_top_eV": -0.03, "rev-vdW-DF2_prefactor_at_300_°C_per_s": "8.5e+12", "log10_rate_constant_per_s": {"rev-vdW-DF2": [7.6, 8.5, 9.2], "RPBE": [8.1, 9.0, 9.6], "BEEF-vdW": [8.3, 9.1, 9.7], "r²SCAN+rVV10": [7.0, 8.1, 8.8], "range": [1.3, 1.0, 0.9]}}, "outward": {"barrier_eV": {"rev-vdW-DF2": 0.92, "RPBE": 0.89, "BEEF-vdW": 0.86, "r²SCAN+rVV10": 1.0, "range": "0.14 eV, 15% of their mean size"}, "rev-vdW-DF2_zero_point_change_to_the_top_eV": -0.03, "rev-vdW-DF2_prefactor_at_300_°C_per_s": "9.0e+12", "log10_rate_constant_per_s": {"rev-vdW-DF2": [3.5, 5.1, 6.3], "RPBE": [3.7, 5.4, 6.5], "BEEF-vdW": [4.0, 5.6, 6.7], "r²SCAN+rVV10": [2.5, 4.4, 5.7], "range": [1.5, 1.2, 1.0]}}, "top_in_rev-vdW-DF2": {"depth_Å": 2.2, "height_over_the_clean_face's_outermost_atoms_Å": -2.21, "nearest_neighbours_Å": {"Cu": [1.83, 1.85, 1.96, 1.96]}, "bader_charge_e": -1.05, "largest_move_of_a_film_atom_Å": 0.64, "strain_energy_of_the_film_without_its_guests_on_the_structures_mesh_eV": 1.1, "wavenumbers_cm-1": "365 657", "it_and_its_neighbours_Å": "N 0.00 0.00 -2.21; Cu -0.61 -0.61 -3.83; Cu 1.14 1.15 -1.32; Cu 0.89 -1.63 -1.58; Cu -1.63 0.89 -1.58"}, "minima_on_its_two_sides_in_rev-vdW-DF2": {"outer": {"is": "shallow", "depth_Å": 1.78, "eV_against_the_top_on_the_structures_mesh": -0.46}, "inner": {"is": "deep", "depth_Å": 3.19, "eV_against_the_top_on_the_structures_mesh": -0.97}}}}, "run_times": ["rev-vdW-DF2 single points on a crystal at several volumes in VASP (1 atoms): 406 s on 16 vCPUs (AMD EPYC).", "RPBE single points on a crystal at several volumes in VASP (1 atoms): 24 s on 16 vCPUs (AMD EPYC).", "BEEF-vdW single points on a crystal at several volumes in VASP (1 atoms): 333 s on 16 vCPUs (AMD EPYC).", "r²SCAN+rVV10 single points on a crystal at several volumes in VASP (1 atoms): 81 s on 16 vCPUs (AMD EPYC).", "a search with the learned potential PET-MAD, 6 runs (63 to 64 atoms): 2 to 706 s each on 16 vCPUs (AMD EPYC).", "rev-vdW-DF2 relaxation of a slab in VASP, with the learned potential PET-MAD choosing the steps, 5 runs (63 to 64 atoms): 699 to 1,266 s each on 16 vCPUs (AMD EPYC, Intel Xeon).", "rev-vdW-DF2 single point on a slab in VASP, with Bader's charges by critic2, 6 runs (63 to 64 atoms): 998 to 1,745 s each on 16 vCPUs (AMD EPYC, Intel Xeon).", "RPBE, BEEF-vdW and r²SCAN+rVV10 single points on a slab in VASP, 6 runs (63 to 64 atoms): 5,183 to 13,427 s each on 16 vCPUs (AMD EPYC, Intel Xeon).", "rev-vdW-DF2 test for spin in VASP (63 atoms): 1,705 s on 16 vCPUs (AMD EPYC).", "rev-vdW-DF2 test for spin, force constants of a guest, and single point without it in VASP, 5 runs (64 atoms): 2,051 to 3,212 s each on 16 vCPUs (AMD EPYC, Intel Xeon).", "rev-vdW-DF2 search for a saddle in VASP, with the learned potential PET-MAD choosing the steps, 2 runs (64 atoms): 1,784 to 1,885 s each on 16 vCPUs (AMD EPYC).", "rev-vdW-DF2 relaxations from a saddle's two sides in VASP, with the learned potential PET-MAD choosing the steps, 2 runs (64 atoms): 3,720 to 4,567 s each on 16 vCPUs (AMD EPYC, Intel Xeon).", "rev-vdW-DF2 relaxation of a molecule, and its single points in four functionals, in VASP, 2 runs (2 to 4 atoms): 132 to 197 s each on 16 vCPUs (AMD EPYC, Intel Xeon)."]}